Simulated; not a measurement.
{"formula": "SnGeTe2", "space_group": "Pm", "property": "a calculation that gave no result", "of": {"calculation": "a search for hops in a learned potential", "settings": {"ion": "Sn", "by": "interstitial"}}, "method": {"name": "a search for hops in a learned potential, for the crystal as relaxed in r²SCAN+rVV10", "program": "UPET 0.3.1, and the DFT code"}, "notes": ["The remaining notes are on the crystal's structure and ground state.", "With spin–orbit coupling a gap in r²SCAN+rVV10 is usually too narrow, so it needn't be nearer the real one than the gap without."], "caution": "The crystal's structure or ground state is in some doubt; see the notes after the results.", "structure": {"cell": {"a": 4.478, "b": 4.32, "c": 6.234, "beta": 92.43}, "sites": [["Sn", "1a", 0, 0, 0], ["Ge", "1b", 0.4589, 0.5, 0.5198], ["Te", "1a", 0.0429, 0, 0.4858], ["Te", "1b", 0.5253, 0.5, 0.9706]], "relaxed_in": "r²SCAN+rVV10", "starting_structure": "an ordered model of a disordered alloy, made by putting other elements into a structure from the Materials Project or the Crystallography Open Database and relaxing it with the learned potential PET-OMat"}, "ground_state": {"method": "r²SCAN+rVV10", "program": "dft", "energy_above_hull_meV_per_atom": 34, "magnetic_order": "none"}, "notes_on_the_results": {"notes": ["No barrier is given for interstitial Sn, since the search in the learned potential failed to reach the saddle of a hop that may decide the barrier, and a second search, in PET-OMat, gave no sound path either. So DFT had no sound path to calculate. The search ran in the learned potential PET-MAD, in a supercell of 48 atoms that repeats every 11.7 Å, with the crystal's lattice held. The interstitial and its saddles were then relaxed again in a cell of 288 atoms (21.4 Å), whose energies are given. The potential has no notion of charge. The interstitial can rest in several forms. Form A is at (0.42, 0.00, 0.37), with 2 Ge at 2.80 Å and 2 Te at 2.86 to 3.14 Å (1 atom of Te has moved 1.0 Å). Form B, which is 0.17 eV higher, is at (0.06, 0.50, 0.65), with 2 Ge at 2.85 to 2.94 Å and 3 Te at 2.96 to 3.27 Å. Form C, which is 0.03 eV higher, is at (0.01, 0.50, 0.35), with 2 Ge at 2.83 to 2.87 Å and 3 Te at 2.94 to 3.43 Å. Form D, which is 0.35 eV higher, is at (0.72, 0.00, 0.58), with 2 Ge at 2.67 Å and 1 Te at 2.73 Å (1 atom of Te has moved 1.1 Å). Energies are counted from the interstitial's lowest form. The interstitial's lowest hops are one from form C to form B, of 1.83 Å, with its saddle at 0.37 eV; one from form A to form D, of 1.86 Å, at 0.39 eV; one from form A to form B, of 3.17 Å, at 0.49 eV in the smaller cell; one from form C to form D, of 4.04 Å, at 0.51 eV in the smaller cell; one from form A to form D, of 4.61 Å, at 0.58 eV. A saddle that is given only for the smaller cell couldn't be followed into the larger. Of 40 candidate hops, 15 were followed to a saddle. As the potential relaxes them, without DFT, the hops that it followed to a saddle cross the crystal along b at 0.49 eV, which is at best an upper limit. That figure doesn't count as a value. Halfway along, and roughly relaxed by the potential in the smaller cell, one hop whose saddle wasn't reached lies at 0.21 eV. The search broke down there, so that is no result. Its band had its highest image at 0.98 eV when given up, which is no result either. The search was then repeated with PET-OMat as the potential. As the potential relaxes them, without DFT, the hops that it followed to a saddle cross the crystal along b at 0.66 eV, which fails a check and may be far off. That figure doesn't count as a value. Halfway along, and roughly relaxed by the potential in the smaller cell, one hop whose saddle wasn't reached lies at 0.66 eV. The search broke down there, so that is no result. Its band had its highest image at 8.44 eV when given up, which is no result either. Every barrier, place, length and energy here, but the perfect crystal's, comes from structures that the learned potential relaxed and DFT didn't. Fixed settings of the search for hops, unless a run says otherwise: BFGS relaxes the defect's forms to 0.015 eV/Å or for 150 steps, whichever comes first. Each hop is first relaxed halfway along, in up to 5 of the roomiest ways past the atoms in between. Only hops that may bear on a barrier, and a few more, get a band, by one of those ways. Another way gets one only if its middle lies below that band's top, so a lower way can be missed. A band starts with 5 to 9 images between its ends, and has springs of 1 eV/Å² and the improved tangent. FIRE moves it to 0.3 eV/Å or for 25 steps, and then, with its top image climbing and looser limits for the others, to 0.04 eV/Å or for 80 steps. A band that passes a resting place is split there. A top image that hasn't settled is then moved on its own, by BFGS. A hop is given up if its ends relax to other places, if over 0.12 eV/Å is left on its top image, or if an atom jumps over 2.2 Å between images. In a larger cell BFGS relaxes each form and saddle to 0.01 eV/Å or for 110 steps, with a saddle kept from moving along its band. Any band still running 120 minutes into the search is stopped, and so is any relaxation at 180 minutes. Within one search, any second potential only recalculates the energies, with no atom moved, and its figures aren't given here.", "The remaining notes are on the crystal's structure and ground state.", "In r²SCAN+rVV10, a gap as narrow as this crystal's is often half the real one, or less."]}, "run_times": {"this_calculation": ["The learned potential PET-MAD, relaxations and nudged elastic bands for an interstitial's hops, then single points of the smaller cell in PET-OMat (49 atoms, at least 15 paths, minima and saddles relaxed again with 289 atoms): 36 min on 16 vCPUs (Intel Xeon).", "The learned potential PET-OMat, relaxations and nudged elastic bands for an interstitial's hops, then single points of the smaller cell in PET-MAD (49 atoms, at least 25 paths, minima and saddles relaxed again with 289 atoms): 66 min on 16 vCPUs (AMD EPYC).", "Together these used 27 vCPU-hours."]}}